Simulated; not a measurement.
{"formula": "NaCuZrSe3", "space_group": "Pnma", "property": "refractive index and optical absorption", "method": {"name": "r²SCAN by independent particles, moved to HSE06's gap, without excitons, local fields, phonons or spin–orbit coupling", "program": "dft", "known_error": "In our tests on 54 crystals with direct gaps over 1.2 eV, it missed the refractive index measured below the gap by 3% on average, while Abbe numbers were about a quarter too high, and absorption near the edge was often only half the measured."}, "notes": ["The onsets share the error of HSE06's gap. In our tests on nine compounds of Cu with an early transition metal, HSE06 was usually too wide, by 0.3 eV on average, and in two such oxides of Ag it was within 0.25.", "The remaining notes are on the crystal's structure and ground state.", "r²SCAN puts Cu's and Ag's filled d levels too high, so such a compound's gap is typically 0.6 to 1.1 eV too narrow, and can close."], "caution": "Some of these results are doubtful; see the notes after them.", "values": {"refractive_index_at_long_wavelengths": 2.83, "electronic_permittivity": 8.02, "refractive_index_at_589_nm": 3.32, "refractive_index_at_589_nm_by_polarisation": {"along a": 2.9, "along b": 3.5, "along c": 3.55}, "birefringence_at_long_wavelengths": 0.368, "birefringence_at_589_nm": 0.65, "abbe_number": null, "onset_of_direct_absorption_at_1_per_μm_eV": 1.19, "onset_above_band_gap_eV": 0.15, "onset_of_direct_absorption_at_10_per_μm_eV": 2.41, "direct_absorption_at_589_nm_per_μm": 7.8, "efficiency_of_an_ideal_solar_cell_0.5_μm_thick_by_direct_absorption_percent": 21.5}, "structure": {"cell": {"a": 13.595, "b": 3.852, "c": 10.323}, "sites": [["Na", "4c", 0.2281, 0.25, 0.0443], ["Cu", "4c", 0.493, 0.25, 0.5907], ["Zr", "4c", 0.0099, 0.25, 0.3218], ["Se", "4c", 0.1037, 0.25, 0.5643], ["Se", "4c", 0.3633, 0.25, 0.7512], ["Se", "4c", 0.3955, 0.25, 0.3826]], "relaxed_in": "r²SCAN", "starting_structure": "a calculated one from the Materials Project"}, "measured": ["The measured optical gap is 1 eV, at an unstated temperature, by diffuse reflectance, on a powder, taken here to be of the form with space group Pnma (Tassanov et al., Chemistry of Materials, 2026).", "A measured optical gap includes the effect of vibrations, which usually narrow it, by as much as 1 eV in the widest gaps. The exciton's binding lowers it too, and only some calculations include that. It can lie above a calculated one where the gap is indirect or forbidden, or where it is read from a Tauc plot, which depends on the kind of transition that is assumed."], "ground_state": {"method": "r²SCAN", "program": "dft", "energy_above_hull_meV_per_atom": 0, "magnetic_order": "none"}, "notes_on_the_results": {"notes": ["Every transition is moved up by 0.53 eV, which makes the least direct gap 1.04 eV, as in HSE06. That is also its band gap.", "The transition across r²SCAN's least direct gap, at Γ, is forbidden or nearly so: its Kane energy 2|p|²/m is under 0.01 eV. The first transition at that point whose mean Kane energy is 1 eV or more lies 1.24 eV higher.", "Some polarisation reaches 1 per μm at 1.14 eV, and at 1.74 eV all of them do, a spread of 0.60 eV. By axis, it is first reached at 1.74 eV along a, 1.14 eV along b and 1.59 eV along c. In between, the strongest absorption falls back to 0.58 per μm, at 1.33 eV.", "Up to 8 eV, the mean ε₂, smoothed by 0.1 eV, has peaks of 10 at 2.9 eV and 8.4 at 6.0 eV.", "Light of 589 nm lies above the direct gap, so the index there is the real part of a complex one, which we haven't tested and which can change fast with the wavelength. The mean index rises by 0.4192 from 656 to 486 nm, for an Abbe number of 5.5, which doesn't count, since the crystal absorbs at or near those wavelengths.", "Sunlight (AM1.5G) offers 46.3 mA/cm² above the band gap of 1.04 eV, of which a film 500 nm thick on a mirror, with no reflection at its front, absorbs 31.8. With only the radiative loss of a perfect absorber with that gap, a film's efficiency would be 21.5%. That is as uncertain as the absorption near the edge.", "The shift exceeds the gap that it corrects, so the strength of the absorption near the edge is uncertain."]}, "run_times": {"this_property": ["HSE06 single point with band energies (24 atoms, 32 k-points, bands at 2 k-points): 65 s on 32 vCPUs (Intel Xeon).", "r²SCAN single point with independent-particle optics (24 atoms, 72 k-points, 297 bands, k·p interpolation between the k-points): 76 s on 16 vCPUs (AMD EPYC).", "r²SCAN single point with independent-particle optics (24 atoms, 72 k-points, 1 k-point for the optics, 55 empty bands): 31 s on 16 vCPUs (AMD EPYC).", "Together these used 63 vCPU-minutes."]}}